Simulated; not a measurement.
{"material": "Sr₀.₅Ca₀.₅SnO₃/Ba₀.₅Sr₀.₅GeO₃ on SrTiO₃(001)", "family": "junctions of perovskite oxides", "design": {"substrate": "SrTiO3", "face": "001", "first": "Sr0.5Ca0.5SnO3", "second": "Ba0.5Sr0.5GeO3"}, "junction": "Sr₀.₅Ca₀.₅SnO₃/Ba₀.₅Sr₀.₅GeO₃ on SrTiO₃(001)", "structure": "perovskite", "substrate": "SrTiO₃", "face": "(001)", "method": {"program": "dft", "version": "0.2.0 for most permittivities and relaxations of superlattices", "settings": "PAW at 520 eV. Each layer is relaxed in r²SCAN as a strained bulk crystal. Its band edges are those of a dielectric-dependent hybrid, which is PBE0 with its share of exact exchange set once to the inverse of the layer's electronic permittivity in r²SCAN. r²SCAN adds the shifts from a finer k-mesh and from spin–orbit coupling. The potentials at the atoms of an r²SCAN superlattice line up the two layers, whose middles are held while the interfaces relax, and the barriers are the mean of its two interfaces'."}, "check_against_measurements": {"summary": "The barrier for holes was compared with five measured junctions (Schafranek et al., 2011; Treske et al., 2015; Baniecki et al., 2017; Kim et al., 2019; Hoffmann et al., 2026), which are too few for a verdict. Two of the five are photoemission values that their authors think 0.3 and 0.4 eV too small, and two more junctions were left out since laboratories disagree. Its mean error was 0.58 eV in a value, more than the measured values' mean size of 0.34 eV, and 0.43 eV in a change between two junctions, which beats predicting no change (0.73 eV) only through one of the five. Two barriers calculated as 1.1 eV were measured as 0.16 and 0.30 eV, and one calculated as −0.54 eV as 0.15 eV. HSE06, which hadn't been chosen beforehand, did better on the same five, with 0.37 eV in a value and 0.16 eV in a change. The barrier for electrons did worse than predicting no change, with a mean error of 1.2 eV on six junctions, whose values were derived from valence offsets and gaps, or from tunnelling fits that their authors call underestimates (Kim et al., 2017 and 2019; Cho et al., 2021). Alloys and the gaps are unchecked.", "properties": {"barrier for holes": {"bar": "missed, with too few cases, an error in a change of 0.43 eV, against a bar of 0.35 and 0.73 for predicting no change, and an error in a value of 0.58 eV, against a bar of 0.17", "least_change_taken_as_resolved": "0.75 eV"}}, "failed": {"barrier for electrons": "an error in a change of 0.83 eV, against a bar of 0.13 and 0.27 for predicting no change"}}, "warnings": "An alloy is one small ordered cell, the interfaces are undoped, and the atoms don't vibrate. Whether a layer could be grown, or would relax its strain, separate or take another structure, is untested. Each bulk layer keeps a centre of inversion, so a ferroelectric is calculated unpolarised. The superlattice's free planes can polarise. In five junctions with a titanate, barring their moves in the plane changed the r²SCAN line-up by up to 0.05 eV. Relaxed in the DFT code's r²SCAN, eleven alloys' lattice constants lay from 0.1% below to 0.8% above the interpolated ones, so an alloy's strains can be out by that much. Two B cations in equal amounts are in rock-salt order, whose gap may be far from a random alloy's. The layers share an AO plane at one interface and a BO₂ plane at the other, and the barriers are the mean of the two. Those planes leave no charge even where the cations' valences differ, so any electron gas is left out.", "definitions": "The barrier for electrons is the second layer's conduction edge less the first's, and that for holes is the first's valence edge less the second's. Of the four methods, the last is the result, and the only one that the check against measurements speaks of. The substrate only sets the lattice in the plane. Strain is positive under tension, against a lattice that in an alloy is interpolated linearly between calculated ones.", "barriers_from_the_first_layer_into_the_second_eV": {"r²SCAN": {"electrons": -2.512, "holes": -0.499}, "HSE06": {"electrons": -2.481, "holes": -0.461}, "dielectric-dependent hybrid": {"electrons": -2.705, "holes": -0.871}, "that hybrid with spin–orbit coupling": {"electrons": -2.707, "holes": -0.877}}, "calculated_alignment": "straddling (type I)", "layers": [{"material": "Sr₀.₅Ca₀.₅SnO₃", "is_an_ordered_model_of_an_alloy": true, "strains_along_the_cell_vectors_in_the_plane_percent": [-2.37, -2.37], "principal_strains_in_the_plane_percent": [-2.37, -2.37], "strain_along_the_growth_percent": 2.28, "mean_bonds_A": {"Sn–O": 2.047}, "mean_B_O_B_angles_degrees": {"in the plane": 149.7, "across the plane": 155.8}, "electronic_permittivity_r2scan": 3.9, "share_of_exact_exchange": 0.256, "orbitals_of_the_edges_r2scan": {"valence": {"O 2p": 0.991}, "conduction": {"O 2s": 0.253, "O 2p": 0.2, "Sn 5s": 0.42, "Sr 5s": 0.06, "Ca 4s": 0.059}}, "gap_eV": {"r²SCAN": 3.253, "HSE06": 4.205, "dielectric-dependent hybrid": 4.995, "that hybrid with spin–orbit coupling": 4.999}, "structure_before_relaxing_A": {"symbols": ["O", "O", "O", "O", "O", "O", "O", "O", "O", "O", "O", "O", "Sn", "Sn", "Sn", "Sn", "Sr", "Ca", "Sr", "Ca"], "cell": [[5.524, 0.0, 0.0], [0.0, 5.524, 0.0], [0.0, 0.0, 8.116893]], "positions": [[1.2429, 1.5191, -0.202938], [4.0049, 1.2429, 0.202938], [1.5191, 4.2811, -0.202938], [4.2811, 4.0049, 0.202938], [0.276179, 0.0, 2.029223], [2.485821, 2.762, 2.029223], [1.2429, 1.5191, 4.261385], [4.0049, 1.2429, 3.855509], [1.5191, 4.2811, 4.261385], [4.2811, 4.0049, 3.855509], [-0.276179, 0.0, 6.08767], [3.038179, 2.762, 6.08767], [0.0, 0.0, 0.0], [2.762, 2.762, 0.0], [0.0, 0.0, 4.058447], [2.762, 2.762, 4.058447], [2.762, 0.0, 2.029223], [0.0, 2.762, 2.029223], [2.762, 0.0, 6.08767], [0.0, 2.762, 6.08767]]}, "structure_after_relaxing_A": {"symbols": ["O", "O", "O", "O", "O", "O", "O", "O", "O", "O", "O", "O", "Sn", "Sn", "Sn", "Sn", "Sr", "Ca", "Sr", "Ca"], "cell": [[5.524, 0.0, 0.0], [0.0, 5.524, 0.0], [0.0, 0.0, 8.183198]], "positions": [[1.078487, 1.681029, 7.777971], [3.851863, 1.094575, 0.235888], [1.672137, 4.429425, 7.94731], [4.445513, 3.842971, 0.405227], [0.345582, 0.229112, 2.045799], [2.300622, 2.757235, 2.045799], [1.078487, 1.681029, 4.496825], [3.851863, 1.094575, 3.855711], [1.672137, 4.429425, 4.327487], [4.445513, 3.842971, 3.686372], [5.178418, -0.229112, 6.137398], [3.223378, 2.766765, 6.137398], [0.0, 0.0, -0.0], [2.762, 2.762, -0.0], [0.0, 0.0, 4.091599], [2.762, 2.762, 4.091599], [2.805162, -0.191471, 2.045799], [-0.01867, 2.559614, 2.045799], [2.718838, 0.191471, 6.137398], [0.01867, 2.964386, 6.137398]]}}, {"material": "Ba₀.₅Sr₀.₅GeO₃", "is_an_ordered_model_of_an_alloy": true, "strains_along_the_cell_vectors_in_the_plane_percent": [1.17, 1.17], "principal_strains_in_the_plane_percent": [1.17, 1.17], "strain_along_the_growth_percent": -1.13, "mean_bonds_A": {"Ge–O": 1.939}, "mean_B_O_B_angles_degrees": {"in the plane": 177.1, "across the plane": 180.0}, "electronic_permittivity_r2scan": 5.12, "share_of_exact_exchange": 0.195, "orbitals_of_the_edges_r2scan": {"valence": {"O 2p": 1.0}, "conduction": {"O 2s": 0.239, "Ge 4s": 0.751}}, "gap_eV": {"r²SCAN": 0.242, "HSE06": 1.263, "dielectric-dependent hybrid": 1.419, "that hybrid with spin–orbit coupling": 1.416}, "structure_before_relaxing_A": {"symbols": ["O", "O", "O", "O", "O", "O", "O", "O", "O", "O", "O", "O", "Ge", "Ge", "Ge", "Ge", "Ba", "Sr", "Ba", "Sr"], "cell": [[5.524, 0.0, 0.0], [0.0, 5.524, 0.0], [0.0, 0.0, 7.667203]], "positions": [[1.2429, 1.5191, -0.191695], [4.0049, 1.2429, 0.191695], [1.5191, 4.2811, -0.191695], [4.2811, 4.0049, 0.191695], [0.276178, 0.0, 1.916801], [2.485822, 2.762, 1.916801], [1.2429, 1.5191, 4.025296], [4.0049, 1.2429, 3.641906], [1.5191, 4.2811, 4.025296], [4.2811, 4.0049, 3.641906], [-0.276178, 0.0, 5.750402], [3.038178, 2.762, 5.750402], [0.0, 0.0, 0.0], [2.762, 2.762, 0.0], [0.0, 0.0, 3.833601], [2.762, 2.762, 3.833601], [2.762, 0.0, 1.916801], [0.0, 2.762, 1.916801], [2.762, 0.0, 5.750402], [0.0, 2.762, 5.750402]]}, "structure_after_relaxing_A": {"symbols": ["O", "O", "O", "O", "O", "O", "O", "O", "O", "O", "O", "O", "Ge", "Ge", "Ge", "Ge", "Ba", "Sr", "Ba", "Sr"], "cell": [[5.524, 0.0, 0.0], [0.0, 5.524, 0.0], [0.0, 0.0, 7.634013]], "positions": [[1.346247, 1.415756, 7.633756], [4.177708, 1.415704, 0.000515], [1.346292, 4.108296, 7.633498], [4.177753, 4.108244, 0.000257], [0.000434, -0.000229, 1.908503], [2.761288, 2.762151, 1.908503], [1.346247, 1.415756, 3.817263], [4.177708, 1.415704, 3.816492], [1.346292, 4.108296, 3.817521], [4.177753, 4.108244, 3.81675], [5.523566, 0.000229, 5.72551], [2.762712, 2.761849, 5.72551], [0.0, 0.0, 0.0], [2.762, 2.762, 0.0], [0.0, 0.0, 3.817006], [2.762, 2.762, 3.817006], [2.761997, 1.2e-05, 1.908503], [8e-05, 2.762043, 1.908503], [2.762003, -1.2e-05, 5.72551], [-8e-05, 2.761957, 5.72551]]}}], "superlattice": {"thicknesses_A": {"Ba₀.₅Sr₀.₅GeO₃": 21.0, "Sr₀.₅Ca₀.₅SnO₃": 26.6}, "atoms_held": [1, 3, 6, 8, 11, 14, 17, 20, 23, 26, 29, 31, 34, 36, 39, 42, 45, 48, 51, 53, 56, 59, 63, 66, 70, 73, 76, 79, 82, 85, 89, 92, 95, 98, 102, 105, 108, 111, 115, 118], "structure_before_relaxing_A": {"symbols": ["O", "O", "O", "O", "O", "O", "O", "O", "O", "O", "O", "O", "O", "O", "O", "O", "O", "O", "O", "O", "O", "O", "O", "O", "O", "O", "O", "O", "O", "O", "O", "O", "O", "Ge", "Ge", "Ge", "Ge", "Ge", "Ge", "Ge", "Ge", "Ge", "Ge", "Ge", "Ba", "Ba", "Ba", "Sr", "Sr", "Sr", "Ba", "Ba", "Sr", "Sr", "Sr", "O", "O", "O", "O", "O", "O", "O", "O", "O", "O", "O", "O", "O", "O", "O", "O", "O", "O", "O", "O", "O", "O", "O", "O", "O", "O", "O", "O", "O", "O", "O", "O", "O", "O", "O", "O", "O", "O", "O", "Sn", "Sn", "Sn", "Sn", "Sn", "Sn", "Sn", "Sn", "Sn", "Sn", "Sn", "Sn", "Sn", "Sr", "Sr", "Sr", "Ca", "Ca", "Ca", "Sr", "Sr", "Sr", "Sr", "Ca", "Ca", "Ca"], "cell": [[5.524, 0.0, 0.0], [0.0, 5.524, 0.0], [0.0, 0.0, 47.588929]], "positions": [[1.346247, 1.415756, 47.588672], [1.346247, 1.415756, 7.633756], [1.346247, 1.415756, 15.267769], [4.177708, 1.415704, 7.634528], [4.177708, 1.415704, 15.268541], [1.346292, 4.108296, 47.588414], [1.346292, 4.108296, 7.633498], [1.346292, 4.108296, 15.267511], [4.177753, 4.108244, 7.63427], [4.177753, 4.108244, 15.268283], [0.000434, 5.523771, 1.908503], [0.000434, 5.523771, 9.542516], [0.000434, 5.523771, 17.176529], [2.761288, 2.762151, 1.908503], [2.761288, 2.762151, 9.542516], [2.761288, 2.762151, 17.176529], [1.346247, 1.415756, 3.817263], [1.346247, 1.415756, 11.451276], [1.346247, 1.415756, 19.085289], [4.177708, 1.415704, 3.816492], [4.177708, 1.415704, 11.450505], [4.177708, 1.415704, 19.084518], [1.346292, 4.108296, 3.817521], [1.346292, 4.108296, 11.451534], [1.346292, 4.108296, 19.085547], [4.177753, 4.108244, 3.81675], [4.177753, 4.108244, 11.450763], [4.177753, 4.108244, 19.084776], [5.523566, 0.000229, 5.72551], [5.523566, 0.000229, 13.359523], [2.762712, 2.761849, 5.72551], [2.762712, 2.761849, 13.359523], [2.762712, 2.761849, 20.993536], [0.0, 0.0, 0.0], [0.0, 0.0, 7.634013], [0.0, 0.0, 15.268026], [2.762, 2.762, 7.634013], [2.762, 2.762, 15.268026], [0.0, 0.0, 3.817006], [0.0, 0.0, 11.451019], [0.0, 0.0, 19.085032], [2.762, 2.762, 3.817006], [2.762, 2.762, 11.451019], [2.762, 2.762, 19.085032], [2.761997, 1.2e-05, 1.908503], [2.761997, 1.2e-05, 9.542516], [2.761997, 1.2e-05, 17.176529], [8e-05, 2.762043, 1.908503], [8e-05, 2.762043, 9.542516], [8e-05, 2.762043, 17.176529], [2.762003, 5.523988, 5.72551], [2.762003, 5.523988, 13.359523], [5.52392, 2.761957, 5.72551], [5.52392, 2.761957, 13.359523], [5.52392, 2.761957, 20.993536], [1.078487, 1.681029, 22.634108], [1.078487, 1.681029, 30.817306], [1.078487, 1.681029, 39.000505], [3.851863, 1.094575, 23.275224], [3.851863, 1.094575, 31.458422], [3.851863, 1.094575, 39.64162], [3.851863, 1.094575, 0.235888], [1.672137, 4.429425, 22.803448], [1.672137, 4.429425, 30.986646], [1.672137, 4.429425, 39.169844], [4.445513, 3.842971, 23.444562], [4.445513, 3.842971, 31.62776], [4.445513, 3.842971, 39.810958], [4.445513, 3.842971, 0.405227], [0.345582, 0.229112, 25.085135], [0.345582, 0.229112, 33.268332], [0.345582, 0.229112, 41.451531], [2.300622, 2.757235, 25.085135], [2.300622, 2.757235, 33.268332], [2.300622, 2.757235, 41.451531], [1.078487, 1.681029, 27.53616], [1.078487, 1.681029, 35.719358], [1.078487, 1.681029, 43.902556], [3.851863, 1.094575, 26.895046], [3.851863, 1.094575, 35.078244], [3.851863, 1.094575, 43.261442], [1.672137, 4.429425, 27.366822], [1.672137, 4.429425, 35.55002], [1.672137, 4.429425, 43.733219], [4.445513, 3.842971, 26.725708], [4.445513, 3.842971, 34.908906], [4.445513, 3.842971, 43.092104], [5.178418, 5.294888, 20.993536], [5.178418, 5.294888, 29.176733], [5.178418, 5.294888, 37.359932], [5.178418, 5.294888, 45.54313], [3.223378, 2.766765, 29.176733], [3.223378, 2.766765, 37.359932], [3.223378, 2.766765, 45.54313], [0.0, 0.0, 23.039336], [0.0, 0.0, 31.222533], [0.0, 0.0, 39.405732], [2.762, 2.762, 23.039336], [2.762, 2.762, 31.222533], [2.762, 2.762, 39.405732], [2.762, 2.762, 0.0], [0.0, 0.0, 27.130935], [0.0, 0.0, 35.314132], [0.0, 0.0, 43.497331], [2.762, 2.762, 27.130935], [2.762, 2.762, 35.314132], [2.762, 2.762, 43.497331], [2.805162, 5.332529, 25.085135], [2.805162, 5.332529, 33.268332], [2.805162, 5.332529, 41.451531], [5.50533, 2.559614, 25.085135], [5.50533, 2.559614, 33.268332], [5.50533, 2.559614, 41.451531], [2.718838, 0.191471, 20.993536], [2.718838, 0.191471, 29.176733], [2.718838, 0.191471, 37.359932], [2.718838, 0.191471, 45.54313], [0.01867, 2.964386, 29.176733], [0.01867, 2.964386, 37.359932], [0.01867, 2.964386, 45.54313]]}, "structure_after_relaxing_A": {"symbols": ["O", "O", "O", "O", "O", "O", "O", "O", "O", "O", "O", "O", "O", "O", "O", "O", "O", "O", "O", "O", "O", "O", "O", "O", "O", "O", "O", "O", "O", "O", "O", "O", "O", "Ge", "Ge", "Ge", "Ge", "Ge", "Ge", "Ge", "Ge", "Ge", "Ge", "Ge", "Ba", "Ba", "Ba", "Sr", "Sr", "Sr", "Ba", "Ba", "Sr", "Sr", "Sr", "O", "O", "O", "O", "O", "O", "O", "O", "O", "O", "O", "O", "O", "O", "O", "O", "O", "O", "O", "O", "O", "O", "O", "O", "O", "O", "O", "O", "O", "O", "O", "O", "O", "O", "O", "O", "O", "O", "O", "Sn", "Sn", "Sn", "Sn", "Sn", "Sn", "Sn", "Sn", "Sn", "Sn", "Sn", "Sn", "Sn", "Sr", "Sr", "Sr", "Ca", "Ca", "Ca", "Sr", "Sr", "Sr", "Sr", "Ca", "Ca", "Ca"], "cell": [[5.524, 0.0, 0.0], [0.0, 5.524, 0.0], [0.0, 0.0, 47.588929]], "positions": [[1.205445, 1.443219, 47.278434], [1.346247, 1.415756, 7.633756], [1.340014, 1.420096, 15.246873], [4.177708, 1.415704, 7.634528], [4.174043, 1.420125, 15.27674], [1.419797, 4.284015, 47.364233], [1.346292, 4.108296, 7.633498], [1.342038, 4.111438, 15.255485], [4.177753, 4.108244, 7.63427], [4.175152, 4.108281, 15.284422], [0.082952, 5.58167, 1.910612], [0.000434, 5.523771, 9.542516], [0.030571, 5.541195, 17.169661], [2.660718, 2.722299, 1.955791], [2.761288, 2.762151, 9.542516], [2.700247, 2.754582, 17.171326], [1.35714, 1.405009, 3.875361], [1.346247, 1.415756, 11.451276], [1.370978, 1.387663, 19.170661], [4.177959, 1.416861, 3.804664], [4.177708, 1.415704, 11.450505], [4.175706, 1.416306, 19.048979], [1.339691, 4.097215, 3.839484], [1.346292, 4.108296, 11.451534], [1.362756, 4.124213, 19.133759], [4.17104, 4.104556, 3.772637], [4.177753, 4.108244, 11.450763], [4.151739, 4.136804, 19.014047], [5.508722, -0.01545, 5.725999], [5.523566, 0.000229, 13.359523], [2.789116, 2.767233, 5.734542], [2.762712, 2.761849, 13.359523], [2.89753, 2.787907, 20.940049], [-0.022388, -0.015078, -0.137828], [0.0, 0.0, 7.634013], [0.002431, 0.004228, 15.26491], [2.762, 2.762, 7.634013], [2.75542, 2.763762, 15.264917], [0.015782, 0.000584, 3.803839], [0.0, 0.0, 11.451019], [-0.016597, 0.003827, 19.080172], [2.751894, 2.751259, 3.840716], [2.762, 2.762, 11.451019], [2.777303, 2.778433, 19.080259], [2.774654, -0.015372, 1.912804], [2.761997, 1.2e-05, 9.542516], [2.756452, 0.007172, 17.169232], [0.005329, 2.738492, 1.969699], [8e-05, 2.762043, 9.542516], [0.003828, 2.765968, 17.158673], [2.766175, 5.520246, 5.730318], [2.762003, 5.523988, 13.359523], [5.517779, 2.764197, 5.737763], [5.52392, 2.761957, 13.359523], [5.513049, 2.792736, 20.88837], [1.035224, 1.709621, 22.849432], [1.078487, 1.681029, 30.817306], [1.077411, 1.684856, 38.992429], [3.829341, 1.05866, 23.116688], [3.851863, 1.094575, 31.458422], [3.84375, 1.092557, 39.617651], [4.124349, 1.228091, -0.071523], [1.710702, 4.461081, 22.884296], [1.672137, 4.429425, 30.986646], [1.671137, 4.434102, 39.184349], [4.449531, 3.821605, 23.333466], [4.445513, 3.842971, 31.62776], [4.443692, 3.846439, 39.813807], [4.355296, 4.044684, 0.096516], [0.280724, 0.21281, 25.094371], [0.345582, 0.229112, 33.268332], [0.315475, 0.254141, 41.449778], [2.377036, 2.734188, 25.097281], [2.300622, 2.757235, 33.268332], [2.309756, 2.724557, 41.436294], [1.081939, 1.685957, 27.519687], [1.078487, 1.681029, 35.719358], [1.0349, 1.713605, 43.907084], [3.838056, 1.071116, 26.940774], [3.851863, 1.094575, 35.078244], [3.822328, 1.077345, 43.330539], [1.687403, 4.43581, 27.337538], [1.672137, 4.429425, 35.55002], [1.690842, 4.467814, 43.636683], [4.470866, 3.824701, 26.733137], [4.445513, 3.842971, 34.908906], [4.42844, 3.848724, 43.107072], [5.384697, 5.46493, 20.940192], [5.189339, 5.28827, 29.1806], [5.178418, 5.294888, 37.359932], [5.282793, 5.305998, 45.569777], [3.222422, 2.775575, 29.183091], [3.223378, 2.766765, 37.359932], [3.116093, 2.838769, 45.497647], [0.017466, -0.012009, 23.043346], [0.0, 0.0, 31.222533], [-0.00316, 0.007671, 39.404137], [2.740639, 2.743279, 23.045854], [2.762, 2.762, 31.222533], [2.763172, 2.764067, 39.395933], [2.780312, 2.769031, -0.097612], [-8e-06, -0.002164, 27.139664], [0.0, 0.0, 35.314132], [-0.001222, 0.003063, 43.499627], [2.781944, 2.763453, 27.14122], [2.762, 2.762, 35.314132], [2.729394, 2.757352, 43.468067], [2.811927, 5.36437, 25.07326], [2.805162, 5.332529, 33.268332], [2.807189, 5.345844, 41.447186], [5.561791, 2.581726, 25.058309], [5.50533, 2.559614, 33.268332], [5.508958, 2.583891, 41.461894], [2.757587, 0.038052, 20.89817], [2.718971, 0.18693, 29.175466], [2.718838, 0.191471, 37.359932], [2.729001, 0.094222, 45.542315], [0.02061, 2.957208, 29.171927], [0.01867, 2.964386, 37.359932], [-0.035845, 2.883756, 45.67013]]}}, "run_times": ["r²SCAN relaxation of a strained layer in the DFT code, 4 runs (20 atoms): 21 to 48 s each on 16 vCPUs (AMD EPYC, Intel Xeon).", "r²SCAN bands and permittivity of a strained layer in the DFT code, 2 runs (20 atoms): 88 to 127 s each on 16 vCPUs (AMD EPYC).", "r²SCAN, HSE06, dielectric-dependent hybrid and spin–orbit levels of a strained layer in the DFT code, 2 runs (20 atoms): 114 to 270 s each on 16 vCPUs (AMD EPYC, Intel Xeon).", "r²SCAN relaxation of the superlattice (120 atoms): 185 s on 16 vCPUs (AMD EPYC)."]}